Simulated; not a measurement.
{"formula": "Mg14VZn", "space_group": "P-6m2", "property": "altermagnetism and spin splitting", "method": {"name": "r²SCAN", "program": "dft", "known_error": "Its classing of a given order agreed with a second analysis for all 137 antiferromagnets in our tests, so it is as sure as the calculated order and structure."}, "notes": ["These values belong to the calculated collinear order, which may well not be the real one, and another order would have others.", "The remaining notes are on the crystal's structure and ground state.", "r²SCAN can give a metal moments that are too large, or that the real one lacks, and can choose the wrong order."], "caution": "The crystal's structure or ground state is in some doubt; see the notes after the results.", "structure": {"cell": {"a": 6.273, "c": 10.006}, "sites": [["Mg", "2g", 0, 0, 0.2487], ["Mg", "3j", 0.8322, 0.1678, 0], ["Mg", "3k", 0.8343, 0.1657, 0.5], ["Mg", "6n", 0.4954, 0.5046, 0.2512], ["V", "1c", "1/3", "2/3", 0], ["Zn", "1d", "1/3", "2/3", 0.5]], "relaxed_in": "r²SCAN", "starting_structure": "a calculated one from the Alexandria database"}, "values": {"is_altermagnet": false, "largest_spin_moment_within_a_sphere_μB": 3.07}, "ground_state": {"method": "r²SCAN", "program": "dft", "energy_above_hull_meV_per_atom": 56, "magnetic_order": "antiferromagnetic"}, "notes_on_the_results": {"notes": ["In the calculated order, spins are opposed in 2/3 of the V–V pairs at 6.27 Å. The real crystal's pattern can be another.", "It isn't an altermagnet, since a translation takes one spin's atoms to the other's, which makes the two spins' bands the same at every k-point. None of the orders that were searched is one.", "The remaining notes are on the crystal's structure and ground state.", "A non-collinear magnetic order, of which none was calculated, is likely to be lower.", "In its magnetic order, a distortion strains the crystal by up to 0.2% and shifts atoms by up to 0.02 Å, which is averaged out in the structure that is given."]}}